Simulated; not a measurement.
{"material": "Na(110) on YSi(010) (CrB structure)", "family": "metal films on silicides and a germanide", "design": {"metal": "Na(110)", "substrate": "YSi(010)"}, "interface": "Na(110) on YSi(010) (CrB structure)", "metal_structure": "bcc", "model": "A clean film on a clean face, at 0 K. It is strained to a common cell with at least six of its atoms to a layer, and never to a smaller one or a multiple of that, even where the two lattices match, so it usually meets the face at many different sites. The work of adhesion is the work to part them, or twice the metal's surface energy if that is less. The contact angle follows from it by the Young–Dupré equation.", "method": "r²SCAN+rVV10 with PAW at 450 eV, in the DFT code. The learned potential PET-MAD searched for the face's reconstruction and the film's placing, and DFT relaxed the lowest that it found, with the ceramic's lower half held and the film's outer layers rigid. There is no dipole correction. Each material's crystal and surface energy, and an insulator's band edges, were calculated once beforehand, and aren't among this design's timed runs.", "check_against_measurements": {"summary": "No measurement of wetting was found for these crystals, so the values are unchecked. On insulating oxides and halides, the same method's changes were 0.73 J/m² off, against 0.84 for predicting none.", "properties": {}}, "caution": "Some of these results are doubtful; see the notes after them.", "work_of_adhesion_J_per_m2": 0.53, "work_to_part_J_per_m2": 0.72, "work_to_part_before_sides_relax_J_per_m2": 0.85, "work_to_part_by_PET_MAD_J_per_m2": 0.62, "given_back_as_sides_relax_J_per_m2": {"film": 0.11, "ceramic": 0.02}, "contact_angle_degrees": 0, "metal_surface_energy_J_per_m2": 0.26, "ceramic_surface_energy_mean_of_both_faces_J_per_m2": 1.23, "first_layer_above_highest_ceramic_atom_angstrom": 2.85, "first_layer_to_nearest_ceramic_atom": {"Na–Y": {"least_angstrom": 3.55, "mean_angstrom": 3.64, "film_atoms": 12, "film_atoms_near_the_least": 12, "near_means_within_angstrom": 0.35}, "Na–Si": {"least_angstrom": 3.25, "mean_angstrom": 3.76, "film_atoms": 12, "film_atoms_near_the_least": 7, "near_means_within_angstrom": 0.35}}, "in_the_top_angstrom_of_a_cell_of_the_bare_face": "1 Y and 1 Si", "area_angstrom2": 147.5, "film_principal_strains": [0.0156, -0.0341], "angle_as_laid_between_film_shortest_in_plane_bond_and_face_shortest_repeat_degrees": 36.6, "k_mesh": [2, 2, 1], "crystals": ["YSi is indexed in Cmcm, with a = 4.275 Å, b = 10.536 Å, c = 3.833 Å, as DFT relaxed it. It started from the Materials Project's entry mp-9972, which PET-MAD relaxed first."], "structure_relaxed_by_PET_MAD": {"cell_angstrom": [[-4.275, 11.499, 0.0], [-12.825, 0.0, 0.0], [0.0, 0.0, 31.087]], "elements": ["Y", "Y", "Y", "Y", "Y", "Y", "Y", "Y", "Y", "Si", "Si", "Si", "Si", "Si", "Si", "Si", "Si", "Si", "Si", "Si", "Si", "Si", "Si", "Si", "Si", "Si", "Si", "Y", "Y", "Y", "Y", "Y", "Y", "Y", "Y", "Y", "Y", "Y", "Y", "Y", "Y", "Y", "Y", "Y", "Y", "Si", "Si", "Si", "Si", "Si", "Si", "Si", "Si", "Si", "Si", "Si", "Si", "Si", "Si", "Si", "Si", "Si", "Si", "Y", "Y", "Y", "Y", "Y", "Y", "Y", "Y", "Y", "Na", "Na", "Na", "Na", "Na", "Na", "Na", "Na", "Na", "Na", "Na", "Na", "Na", "Na", "Na", "Na", "Na", "Na", "Na", "Na", "Na", "Na", "Na", "Na", "Na", "Na", "Na", "Na", "Na", "Na", "Na", "Na", "Na", "Na", "Na", "Na", "Na", "Na", "Na", "Na", "Na", "Na", "Na", "Na", "Na", "Na", "Na", "Na"], "positions_angstrom": [[-12.825, 2.875, 5.5], [-4.275, 2.875, 5.5], [-8.55, 2.875, 5.5], [-4.275, 6.708, 5.5], [-8.55, 6.708, 5.5], [-12.825, 6.708, 5.5], [-4.275, 10.541, 5.5], [-8.55, 10.541, 5.5], [-12.825, 10.541, 5.5], [-2.138, 0.958, 6.094], [-6.413, 0.958, 6.094], [-10.688, 0.958, 6.094], [-6.413, 4.791, 6.094], [-10.688, 4.791, 6.094], [-2.138, 4.791, 6.094], [-6.413, 8.624, 6.094], [-10.688, 8.624, 6.094], [-14.963, 8.624, 6.094], [-2.138, 2.875, 7.699], [-6.413, 2.875, 7.699], [-10.688, 2.875, 7.699], [-6.413, 6.708, 7.699], [-10.688, 6.708, 7.699], [-14.963, 6.708, 7.699], [-6.413, 10.541, 7.699], [-10.688, 10.541, 7.699], [-14.963, 10.541, 7.699], [-12.825, 0.958, 8.384], [-4.275, 0.958, 8.384], [-8.55, 0.958, 8.384], [-4.275, 4.791, 8.384], [-8.55, 4.791, 8.384], [-12.825, 4.791, 8.384], [-4.275, 8.624, 8.384], [-8.55, 8.624, 8.384], [-12.825, 8.624, 8.384], [-2.138, 2.877, 10.709], [-6.41, 2.875, 10.699], [-10.694, 2.879, 10.696], [-6.407, 6.71, 10.707], [-10.688, 6.712, 10.702], [-14.966, 6.709, 10.713], [-6.41, 10.539, 10.708], [-10.685, 10.539, 10.702], [-14.968, 10.54, 10.703], [-12.833, 0.963, 11.407], [-4.272, 0.956, 11.401], [-8.552, 0.959, 11.389], [-4.272, 4.793, 11.413], [-8.547, 4.796, 11.39], [-12.838, 4.797, 11.408], [-4.276, 8.623, 11.413], [-8.545, 8.626, 11.406], [-12.831, 8.627, 11.404], [-12.83, 2.88, 12.98], [-4.271, 2.873, 12.96], [-8.555, 2.875, 12.95], [-4.276, 6.694, 12.983], [-8.541, 6.71, 12.964], [-12.83, 6.714, 12.976], [-4.276, 10.55, 12.974], [-8.544, 10.537, 12.97], [-12.825, 10.543, 12.959], [-2.144, 0.956, 13.682], [-6.418, 0.963, 13.65], [-10.68, 0.97, 13.637], [-6.428, 4.764, 13.659], [-10.682, 4.806, 13.622], [-2.136, 4.791, 13.717], [-6.399, 8.617, 13.69], [-10.684, 8.628, 13.663], [-14.968, 8.638, 13.678], [-15.396, 8.152, 17.156], [-18.922, 8.813, 17.287], [-21.636, 10.545, 16.194], [-25.607, 10.693, 16.215], [-16.891, 11.252, 16.302], [-19.808, 13.782, 16.96], [-23.048, 13.949, 16.859], [-26.091, 14.444, 16.13], [-16.771, 14.738, 16.182], [-21.662, 17.148, 16.49], [-21.44, 6.547, 16.174], [-25.309, 6.782, 16.177], [-14.453, 5.734, 19.422], [-17.94, 7.046, 19.896], [-21.719, 8.118, 19.573], [-25.3, 8.864, 19.514], [-15.988, 10.132, 19.784], [-19.593, 11.129, 19.66], [-23.17, 11.751, 19.565], [-26.606, 12.869, 19.348], [-17.296, 13.766, 19.671], [-21.128, 14.776, 19.905], [-24.517, 15.929, 19.447], [-27.981, 16.632, 19.19], [-15.246, 8.069, 22.611], [-18.809, 9.027, 22.611], [-22.372, 9.985, 22.611], [-25.934, 10.944, 22.611], [-16.671, 11.902, 22.611], [-20.234, 12.86, 22.611], [-23.796, 13.818, 22.611], [-27.359, 14.777, 22.611], [-18.096, 15.735, 22.611], [-21.659, 16.693, 22.611], [-20.946, 6.152, 22.611], [-24.509, 7.11, 22.611], [-14.534, 6.152, 25.587], [-18.096, 7.11, 25.587], [-21.659, 8.069, 25.587], [-25.222, 9.027, 25.587], [-15.959, 9.985, 25.587], [-19.522, 10.944, 25.587], [-23.084, 11.902, 25.587], [-26.646, 12.86, 25.587], [-17.384, 13.818, 25.587], [-20.946, 14.777, 25.587], [-24.509, 15.735, 25.587], [-28.072, 16.693, 25.587]]}, "structure_relaxed_by_DFT": {"cell_angstrom": [[-4.275, 11.499, 0.0], [-12.825, 0.0, 0.0], [0.0, 0.0, 31.087]], "elements": ["Y", "Y", "Y", "Y", "Y", "Y", "Y", "Y", "Y", "Si", "Si", "Si", "Si", "Si", "Si", "Si", "Si", "Si", "Si", "Si", "Si", "Si", "Si", "Si", "Si", "Si", "Si", "Y", "Y", "Y", "Y", "Y", "Y", "Y", "Y", "Y", "Y", "Y", "Y", "Y", "Y", "Y", "Y", "Y", "Y", "Si", "Si", "Si", "Si", "Si", "Si", "Si", "Si", "Si", "Si", "Si", "Si", "Si", "Si", "Si", "Si", "Si", "Si", "Y", "Y", "Y", "Y", "Y", "Y", "Y", "Y", "Y", "Na", "Na", "Na", "Na", "Na", "Na", "Na", "Na", "Na", "Na", "Na", "Na", "Na", "Na", "Na", "Na", "Na", "Na", "Na", "Na", "Na", "Na", "Na", "Na", "Na", "Na", "Na", "Na", "Na", "Na", "Na", "Na", "Na", "Na", "Na", "Na", "Na", "Na", "Na", "Na", "Na", "Na", "Na", "Na", "Na", "Na", "Na", "Na"], "positions_angstrom": [[-12.825, 2.875, 5.5], [-4.275, 2.875, 5.5], [-8.55, 2.875, 5.5], [-4.275, 6.708, 5.5], [-8.55, 6.708, 5.5], [-12.825, 6.708, 5.5], [-4.275, 10.541, 5.5], [-8.55, 10.541, 5.5], [-12.825, 10.541, 5.5], [-2.138, 0.958, 6.094], [-6.413, 0.958, 6.094], [-10.688, 0.958, 6.094], [-6.413, 4.791, 6.094], [-10.688, 4.791, 6.094], [-2.138, 4.791, 6.094], [-6.413, 8.624, 6.094], [-10.688, 8.624, 6.094], [-14.963, 8.624, 6.094], [-2.138, 2.875, 7.699], [-6.413, 2.875, 7.699], [-10.688, 2.875, 7.699], [-6.413, 6.708, 7.699], [-10.688, 6.708, 7.699], [-14.963, 6.708, 7.699], [-6.413, 10.541, 7.699], [-10.688, 10.541, 7.699], [-14.963, 10.541, 7.699], [-12.825, 0.958, 8.384], [-4.275, 0.958, 8.384], [-8.55, 0.958, 8.384], [-4.275, 4.791, 8.384], [-8.55, 4.791, 8.384], [-12.825, 4.791, 8.384], [-4.275, 8.624, 8.384], [-8.55, 8.624, 8.384], [-12.825, 8.624, 8.384], [-2.14, 2.876, 10.713], [-6.41, 2.874, 10.705], [-10.694, 2.876, 10.7], [-6.408, 6.709, 10.715], [-10.691, 6.715, 10.706], [-14.967, 6.708, 10.719], [-6.41, 10.539, 10.716], [-10.687, 10.54, 10.709], [-14.969, 10.539, 10.71], [-12.83, 0.958, 11.388], [-4.274, 0.958, 11.388], [-8.553, 0.956, 11.375], [-4.274, 4.791, 11.396], [-8.549, 4.796, 11.373], [-12.834, 4.795, 11.385], [-4.276, 8.621, 11.405], [-8.547, 8.627, 11.389], [-12.83, 8.626, 11.39], [-12.829, 2.88, 12.963], [-4.274, 2.876, 12.96], [-8.557, 2.876, 12.941], [-4.277, 6.688, 12.984], [-8.545, 6.711, 12.957], [-12.831, 6.712, 12.964], [-4.276, 10.551, 12.972], [-8.55, 10.538, 12.964], [-12.827, 10.543, 12.959], [-2.145, 0.956, 13.655], [-6.42, 0.967, 13.628], [-10.681, 0.966, 13.617], [-6.434, 4.77, 13.64], [-10.683, 4.804, 13.593], [-2.132, 4.783, 13.681], [-6.4, 8.619, 13.672], [-10.687, 8.628, 13.638], [-14.971, 8.628, 13.661], [-15.329, 8.254, 17.243], [-18.947, 8.733, 17.31], [-21.634, 10.547, 16.238], [-25.596, 10.696, 16.243], [-16.937, 11.191, 16.302], [-19.785, 13.807, 16.976], [-23.01, 13.969, 16.872], [-26.078, 14.473, 16.159], [-16.753, 14.689, 16.197], [-21.587, 17.221, 16.448], [-21.455, 6.555, 16.202], [-25.333, 6.732, 16.195], [-14.473, 5.697, 19.381], [-17.894, 7.04, 19.903], [-21.711, 8.129, 19.588], [-25.306, 8.841, 19.518], [-16.04, 10.152, 19.827], [-19.614, 11.138, 19.64], [-23.198, 11.753, 19.56], [-26.636, 12.847, 19.332], [-17.309, 13.766, 19.691], [-21.148, 14.756, 19.908], [-24.498, 15.947, 19.428], [-27.98, 16.625, 19.196], [-15.246, 8.067, 22.613], [-18.808, 9.026, 22.613], [-22.371, 9.984, 22.613], [-25.934, 10.942, 22.613], [-16.671, 11.9, 22.613], [-20.234, 12.859, 22.613], [-23.796, 13.817, 22.613], [-27.359, 14.775, 22.613], [-18.096, 15.734, 22.613], [-21.659, 16.692, 22.613], [-20.946, 6.151, 22.613], [-24.509, 7.109, 22.613], [-14.534, 6.151, 25.59], [-18.096, 7.109, 25.59], [-21.659, 8.067, 25.59], [-25.221, 9.026, 25.59], [-15.958, 9.984, 25.59], [-19.521, 10.942, 25.59], [-23.084, 11.9, 25.59], [-26.646, 12.859, 25.59], [-17.384, 13.817, 25.59], [-20.946, 14.775, 25.59], [-24.509, 15.734, 25.59], [-28.071, 16.692, 25.59]]}, "work_of_adhesion_is_capped": "The calculated work to part is larger than the metal's own work of cohesion, so the work of adhesion is the latter. The work to part is the interface's, and a margin of under about 0.1 J/m² doesn't settle which would break first.", "notes_on_the_results": {"warnings": ["The first layer's atoms have moved sideways against one another by 0.9 Å in rms, so that layer has turned or rearranged under the rest of the film, and the results are for that structure. In PET-MAD this placing takes 0.62 J/m² to part, against a median of 0.61 for all 16."]}, "run_times": ["search of a film's placings with PET-MAD (120 atoms): 50 s on 16 vCPUs (AMD EPYC).", "r²SCAN+rVV10 relaxation of a slab, 5 runs (48 to 120 atoms): 22 to 479 s each on 16 vCPUs (AMD EPYC, Intel Xeon)."]}